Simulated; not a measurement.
{"formula": "Li3Au5", "space_group": "Cmmm", "property": "orbital make-up of the electronic states", "method": {"name": "r²SCAN, with Löwdin's projections of the states", "program": "our DFT code", "known_error": "In our tests on 61 crystals, our DFT code and VASP agreed within 0.05 eV on a centre and 1 point on a share nine times in ten, but another choice of orbitals often changes a share by 10 to 60% of itself, and typically moves a centre by 0.1 eV, or by 0.3 for an early metal's d and 0.7 for a metal's p."}, "notes": ["Our DFT code projects the states on free atoms' orbitals, made orthogonal by Löwdin's method, and our own script averages over energy, so counts and shares are approximate.", "A shell's centre is the mean energy of the middle 80% of its filled states, over all its element's atoms, and its marks are the means around their 10% and 90% points. Its count includes its share of the bonds, so a formally empty shell has one too.", "Energies are from the Fermi level, and states are counted down to −12 eV. A shell may have gaps between its marks, so its centre is a mean and needn't be a level. Weight in a distant band can pull a mark far out, and the centre too.", "Densities of states are of both spins, and are converged to about 5%, except beside narrow peaks and in dips. Those at the Fermi level are averaged over about 0.1 eV, so beside a steep edge they take in its tail.", "These states are calculated without spin–orbit coupling, which would split Au 5d."], "caution": "Some of these results are doubtful; see the notes after them.", "values": {"filled_shells": {"Au 5d": {"electrons_per_atom": 9.8, "centre_eV": -4.43, "lower_mark_eV": -6.0, "upper_mark_eV": -2.8}}, "states_at_the_fermi_level_per_eV_per_atom": 0.23, "mean_states_per_eV_per_atom_in_ranges_from_the_fermi_level": {"−1.5 to 0 eV": 0.22, "−0.3 to 0 eV": 0.23, "0 to 0.3 eV": 0.21, "0 to 1.5 eV": 0.24}, "shares_at_the_fermi_level_percent": {"Au 5d": 20, "the rest": 80}, "states_at_the_fermi_level_per_eV_per_atom_of_its_element": {"Au 5d": 0.073}}, "structure": {"cell": {"a": 7.407, "b": 8.158, "c": 4.15}, "sites": [["Li", "2a", 0, 0, 0], ["Li", "4j", 0, 0.2724, 0.5], ["Au", "2b", 0.5, 0, 0], ["Au", "4e", 0.25, 0.25, 0], ["Au", "4h", 0.2155, 0, 0.5]], "relaxed_in": "r²SCAN", "starting_structure": "a calculated one from the Open Quantum Materials Database"}, "ground_state": {"method": "r²SCAN", "program": "our DFT code", "energy_above_hull_meV_per_atom": 0, "magnetic_order": "none"}, "notes_on_the_results": {"notes": ["Within 1.5 eV of the Fermi level the density of states, per eV and atom and averaged over about 0.1 eV, is highest (0.26) at +1.00 eV. Within 1.5 eV of the Fermi level it is lowest (0.19) at −1.35 eV.", "The rest of the states lies in shells that aren't named, such as most elements' outer s, or in no orbital, as between the atoms. At the Fermi level it is so large that the named shells are a poor description. Most metals' empty p shells aren't projected on, so their neighbours' counts and shares take in part of that weight."]}, "run_times": {"this_property": ["Our DFT code, r²SCAN single point with density of states (8 atoms, 441 k-points, 2,304-point k-mesh for the density of states): 20 s on 16 vCPUs (Intel Xeon)."]}}